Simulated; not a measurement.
{"series": "Wet etching of SiF₃–SiH₂CH₃, with 3 further water molecules", "what_changes": "the etchant", "about": "These values are gathered from the members' own records, and the series may have further members that aren't given here. A pair of members is compared in the methods that have both. The methods disagree on it if two put it in opposite orders, each by more than any stated margin, and it's otherwise too close to tell if one is within that margin. Signs are counted likewise. A percentage is null where the mean size is within the margin. Agreement between methods doesn't show that they're right.", "quantities": [{"quantity": "the free-energy barrier at 25 °C, in kJ/mol, as the largest rise from the separate reactants, their complex or an intermediate", "methods_and_checks": ["Each cluster is a free molecule, whose name gives the bond that breaks after a dash, or as atoms 1 and 2 of its SMILES, and one step's rate isn't a film's etch rate. The functionals' values are def2-TZVPD single points by PySCF 2.15.1, in SMD water unless another continuum is named, on B3LYP-D4's structures, which a learned potential proposed, and with B3LYP-D4's vibrations. Any CCSD(T) is Psi4 1.11's DLPNO, with MP2's correction to the basis limit and ωB97M-V's solvation. The separate reactants are the cluster alone, and the etchant with its waters, each at 1 mol/L but for water, which is pure. Every method's barrier is along the path whose top is the lowest found by ωB97M-V, though it may start from a minimum beside that path, and every method's highest free energy is on that same path, which needn't be the lowest by the other methods. These calculations missed their check against measurements. ωB97M-V's barriers are 13 kJ/mol (17%) off on average for molecules in water, and order 49 of 53 clearly different pairs rightly, but its differences are about as far off as the measured ones are large. Against films' etch rates it's 27 kJ/mol (30%) off for Si, Ge and their compounds, and 44 (54%) too low for metals' oxides. It orders only 24 of 35 clear pairs of films rightly, and wrongly makes nitride faster than silica in dilute HF, and Ge slower than Si in H₂O₂.", {"for": ["OH⁻"], "about": "Water's own path also runs in such a bath, so a barrier above water's doesn't mean that this etchant slows the step."}, {"for": ["H₂O₂, as an oxidant", "HO₂⁻, as an oxidant", "peracetic acid, as an oxidant"], "about": "In our oxidations by peroxides, ωB97M-V is on average 14 kJ/mol (about 12% of the barrier) above CCSD(T) at 100 highest saddles whose O–O is over 1.7 Å, by up to 49, but on average level with it at 292 shorter ones. So a barrier with a long O–O is probably too high, and its choice between two mechanisms with unlike O–O lengths is unreliable."}, {"for": ["H₂O₂, as an oxidant", "HO₂⁻, as an oxidant", "peracetic acid, as an oxidant"], "about": "The products' complex is the lowest oxidised form that was found, which may lie further steps beyond the last saddle."}], "members": [{"member": "water", "note": "Associative. Its record lists a doubt.", "ωB97M-V": 128.4, "PBE0-D3(BJ)": 127.7, "r²SCAN-D4": 110.6, "LC-ωPBE-D3(BJ)": 132.6, "CCSD(T)": 146.1, "ωB97M-V in C-PCM": 138.5}, {"member": "OH⁻", "note": "Associative.", "ωB97M-V": 96.3, "PBE0-D3(BJ)": 94.4, "r²SCAN-D4": 90.0, "LC-ωPBE-D3(BJ)": 115.5, "CCSD(T)": 97.7, "ωB97M-V in C-PCM": 90.2}, {"member": "HF", "note": "Associative.", "ωB97M-V": 127.7, "PBE0-D3(BJ)": 122.9, "r²SCAN-D4": 102.7, "LC-ωPBE-D3(BJ)": 129.4, "CCSD(T)": 140.1, "ωB97M-V in C-PCM": 133.6}, {"member": "F⁻", "note": "Associative.", "ωB97M-V": 99.8, "PBE0-D3(BJ)": 98.0, "r²SCAN-D4": 84.9, "LC-ωPBE-D3(BJ)": 109.9, "CCSD(T)": 108.3, "ωB97M-V in C-PCM": 94.2}, {"member": "HF₂⁻", "note": "Associative.", "ωB97M-V": 86.5, "PBE0-D3(BJ)": 88.9, "r²SCAN-D4": 73.8, "LC-ωPBE-D3(BJ)": 103.0, "CCSD(T)": 100.0, "ωB97M-V in C-PCM": 88.6}, {"member": "H₂O₂, as an oxidant", "note": "Oxidation in several steps.", "ωB97M-V": 71.1, "PBE0-D3(BJ)": 57.5, "r²SCAN-D4": 25.5, "LC-ωPBE-D3(BJ)": 86.9, "CCSD(T)": 74.8, "ωB97M-V in C-PCM": 83.1}, {"member": "HO₂⁻, as an oxidant", "note": "Oxidation in several steps. Its record lists a doubt.", "ωB97M-V": 37.2, "PBE0-D3(BJ)": 37.5, "r²SCAN-D4": 31.1, "LC-ωPBE-D3(BJ)": 51.3, "CCSD(T)": 35.2, "ωB97M-V in C-PCM": 37.6}, {"member": "peracetic acid, as an oxidant", "note": "Oxidation in several steps.", "ωB97M-V": 56.0, "PBE0-D3(BJ)": 44.2, "r²SCAN-D4": 29.7, "LC-ωPBE-D3(BJ)": 74.7, "ωB97M-V in C-PCM": 67.9}], "agreement": {"margin": 4.0, "all methods": {"on_each_member's_sign": {"agree": 8, "disagree": 0}, "on_each_pair's_order": {"agree": 22, "disagree": 3, "too_close_to_tell": 3}}, "PBE0-D3(BJ) against ωB97M-V": {"on_each_member's_sign": {"agree": 8, "disagree": 0}, "on_each_pair's_order": {"agree": 26, "disagree": 0, "too_close_to_tell": 2}, "mean_difference": -3.99, "mean_absolute_difference_as_percent_of_the_mean_size": 5.3, "mean_absolute_difference_in_changes_between_members_as_percent_of_their_mean_size": 16.9}, "r²SCAN-D4 against ωB97M-V": {"on_each_member's_sign": {"agree": 8, "disagree": 0}, "on_each_pair's_order": {"agree": 23, "disagree": 2, "too_close_to_tell": 3}, "mean_difference": -19.3, "mean_absolute_difference_as_percent_of_the_mean_size": 22.0, "mean_absolute_difference_in_changes_between_members_as_percent_of_their_mean_size": 38.1}, "LC-ωPBE-D3(BJ) against ωB97M-V": {"on_each_member's_sign": {"agree": 8, "disagree": 0}, "on_each_pair's_order": {"agree": 26, "disagree": 0, "too_close_to_tell": 2}, "mean_difference": 12.5, "mean_absolute_difference_as_percent_of_the_mean_size": 14.3, "mean_absolute_difference_in_changes_between_members_as_percent_of_their_mean_size": 19.8}, "ωB97M-V in C-PCM against ωB97M-V": {"on_each_member's_sign": {"agree": 8, "disagree": 0}, "on_each_pair's_order": {"agree": 25, "disagree": 0, "too_close_to_tell": 3}, "mean_difference": 3.84, "mean_absolute_difference_as_percent_of_the_mean_size": 7.7, "mean_absolute_difference_in_changes_between_members_as_percent_of_their_mean_size": 22.6}, "CCSD(T) against ωB97M-V": {"on_each_member's_sign": {"agree": 7, "disagree": 0}, "on_each_pair's_order": {"agree": 18, "disagree": 0, "too_close_to_tell": 3}, "mean_difference": 7.89, "mean_absolute_difference_as_percent_of_the_mean_size": 9.1, "mean_absolute_difference_in_changes_between_members_as_percent_of_their_mean_size": 23.0}}}, {"quantity": "the path's highest free energy above the separate reactants at 25 °C, in kJ/mol", "methods_and_checks": ["Each cluster is a free molecule, whose name gives the bond that breaks after a dash, or as atoms 1 and 2 of its SMILES, and one step's rate isn't a film's etch rate. The functionals' values are def2-TZVPD single points by PySCF 2.15.1, in SMD water unless another continuum is named, on B3LYP-D4's structures, which a learned potential proposed, and with B3LYP-D4's vibrations. Any CCSD(T) is Psi4 1.11's DLPNO, with MP2's correction to the basis limit and ωB97M-V's solvation. The separate reactants are the cluster alone, and the etchant with its waters, each at 1 mol/L but for water, which is pure. Every method's barrier is along the path whose top is the lowest found by ωB97M-V, though it may start from a minimum beside that path, and every method's highest free energy is on that same path, which needn't be the lowest by the other methods. These calculations missed their check against measurements. ωB97M-V's barriers are 13 kJ/mol (17%) off on average for molecules in water, and order 49 of 53 clearly different pairs rightly, but its differences are about as far off as the measured ones are large. Against films' etch rates it's 27 kJ/mol (30%) off for Si, Ge and their compounds, and 44 (54%) too low for metals' oxides. It orders only 24 of 35 clear pairs of films rightly, and wrongly makes nitride faster than silica in dilute HF, and Ge slower than Si in H₂O₂.", {"for": ["OH⁻"], "about": "Water's own path also runs in such a bath, so a barrier above water's doesn't mean that this etchant slows the step."}, {"for": ["H₂O₂, as an oxidant", "HO₂⁻, as an oxidant", "peracetic acid, as an oxidant"], "about": "In our oxidations by peroxides, ωB97M-V is on average 14 kJ/mol (about 12% of the barrier) above CCSD(T) at 100 highest saddles whose O–O is over 1.7 Å, by up to 49, but on average level with it at 292 shorter ones. So a barrier with a long O–O is probably too high, and its choice between two mechanisms with unlike O–O lengths is unreliable."}, {"for": ["H₂O₂, as an oxidant", "HO₂⁻, as an oxidant", "peracetic acid, as an oxidant"], "about": "The products' complex is the lowest oxidised form that was found, which may lie further steps beyond the last saddle."}], "members": [{"member": "water", "ωB97M-V": 128.4, "PBE0-D3(BJ)": 127.7, "r²SCAN-D4": 110.6, "LC-ωPBE-D3(BJ)": 132.6, "CCSD(T)": 146.1, "ωB97M-V in C-PCM": 138.5}, {"member": "OH⁻", "ωB97M-V": 36.3, "PBE0-D3(BJ)": 40.3, "r²SCAN-D4": 31.3, "LC-ωPBE-D3(BJ)": 55.8, "CCSD(T)": 44.2, "ωB97M-V in C-PCM": 35.8}, {"member": "HF", "ωB97M-V": 127.7, "PBE0-D3(BJ)": 122.9, "r²SCAN-D4": 102.7, "LC-ωPBE-D3(BJ)": 129.4, "CCSD(T)": 140.1, "ωB97M-V in C-PCM": 133.6}, {"member": "F⁻", "ωB97M-V": 82.7, "PBE0-D3(BJ)": 87.2, "r²SCAN-D4": 67.8, "LC-ωPBE-D3(BJ)": 99.1, "CCSD(T)": 95.4, "ωB97M-V in C-PCM": 75.1}, {"member": "HF₂⁻", "ωB97M-V": 83.1, "PBE0-D3(BJ)": 87.5, "r²SCAN-D4": 63.9, "LC-ωPBE-D3(BJ)": 103.0, "CCSD(T)": 100.0, "ωB97M-V in C-PCM": 84.6}, {"member": "H₂O₂, as an oxidant", "ωB97M-V": 71.1, "PBE0-D3(BJ)": 57.5, "r²SCAN-D4": 25.5, "LC-ωPBE-D3(BJ)": 86.9, "CCSD(T)": 74.8, "ωB97M-V in C-PCM": 83.1}, {"member": "HO₂⁻, as an oxidant", "ωB97M-V": 32.8, "PBE0-D3(BJ)": 37.5, "r²SCAN-D4": 31.1, "LC-ωPBE-D3(BJ)": 37.8, "CCSD(T)": 35.2, "ωB97M-V in C-PCM": 37.6}, {"member": "peracetic acid, as an oxidant", "ωB97M-V": 56.0, "PBE0-D3(BJ)": 44.2, "r²SCAN-D4": 29.7, "LC-ωPBE-D3(BJ)": 74.7, "ωB97M-V in C-PCM": 67.9}], "agreement": {"margin": 4.0, "all methods": {"on_each_member's_sign": {"agree": 8, "disagree": 0}, "on_each_pair's_order": {"agree": 18, "disagree": 4, "too_close_to_tell": 6}}, "PBE0-D3(BJ) against ωB97M-V": {"on_each_member's_sign": {"agree": 8, "disagree": 0}, "on_each_pair's_order": {"agree": 24, "disagree": 0, "too_close_to_tell": 4}, "mean_difference": -1.66, "mean_absolute_difference_as_percent_of_the_mean_size": 7.8, "mean_absolute_difference_in_changes_between_members_as_percent_of_their_mean_size": 19.8}, "r²SCAN-D4 against ωB97M-V": {"on_each_member's_sign": {"agree": 8, "disagree": 0}, "on_each_pair's_order": {"agree": 20, "disagree": 3, "too_close_to_tell": 5}, "mean_difference": -19.4, "mean_absolute_difference_as_percent_of_the_mean_size": 25.2, "mean_absolute_difference_in_changes_between_members_as_percent_of_their_mean_size": 36.5}, "LC-ωPBE-D3(BJ) against ωB97M-V": {"on_each_member's_sign": {"agree": 8, "disagree": 0}, "on_each_pair's_order": {"agree": 25, "disagree": 0, "too_close_to_tell": 3}, "mean_difference": 12.7, "mean_absolute_difference_as_percent_of_the_mean_size": 16.4, "mean_absolute_difference_in_changes_between_members_as_percent_of_their_mean_size": 20.1}, "ωB97M-V in C-PCM against ωB97M-V": {"on_each_member's_sign": {"agree": 8, "disagree": 0}, "on_each_pair's_order": {"agree": 23, "disagree": 1, "too_close_to_tell": 4}, "mean_difference": 4.76, "mean_absolute_difference_as_percent_of_the_mean_size": 8.8, "mean_absolute_difference_in_changes_between_members_as_percent_of_their_mean_size": 18.5}, "CCSD(T) against ωB97M-V": {"on_each_member's_sign": {"agree": 7, "disagree": 0}, "on_each_pair's_order": {"agree": 18, "disagree": 0, "too_close_to_tell": 3}, "mean_difference": 10.5, "mean_absolute_difference_as_percent_of_the_mean_size": 13.1, "mean_absolute_difference_in_changes_between_members_as_percent_of_their_mean_size": 16.0}}}, {"quantity": "the free energy of the whole reaction with the neutral reagent, between separate molecules with no explicit water at 25 °C, in kJ/mol", "methods_and_checks": ["Each cluster is a free molecule, whose name gives the bond that breaks after a dash, or as atoms 1 and 2 of its SMILES, and one step's rate isn't a film's etch rate. The functionals' values are def2-TZVPD single points by PySCF 2.15.1, in SMD water unless another continuum is named, on B3LYP-D4's structures, which a learned potential proposed, and with B3LYP-D4's vibrations. Any CCSD(T) is Psi4 1.11's DLPNO, with MP2's correction to the basis limit and ωB97M-V's solvation. The separate reactants are the cluster alone, and the etchant with its waters, each at 1 mol/L but for water, which is pure.", "Against eight measured equilibria, ωB97M-V's net reactions are 28 kJ/mol (109%) too favourable for the four in which HF replaces a borate's OH, and 6 (47%) off on average for the rest.", {"for": ["HF"], "about": "Against the NBS tables (Wagman et al., J. Phys. Chem. Ref. Data 11, Suppl. 2, 1982), ωB97M-V in SMD hydrates a lone HF 14 kJ/mol (43%) too weakly, and a water 4 kJ/mol (16%) too strongly, which by itself makes the side with HF too high."}], "members": [{"member": "water", "ωB97M-V": -118.2, "PBE0-D3(BJ)": -100.9, "r²SCAN-D4": -117.2, "LC-ωPBE-D3(BJ)": -104.7, "CCSD(T)": -118.6, "ωB97M-V in C-PCM": -123.6}, {"member": "HF", "ωB97M-V": -129.9, "PBE0-D3(BJ)": -111.7, "r²SCAN-D4": -131.9, "LC-ωPBE-D3(BJ)": -114.3, "CCSD(T)": -133.0, "ωB97M-V in C-PCM": -132.8}, {"member": "H₂O₂, as an oxidant", "ωB97M-V": -545.6, "PBE0-D3(BJ)": -521.9, "r²SCAN-D4": -539.0, "LC-ωPBE-D3(BJ)": -534.7, "CCSD(T)": -559.4, "ωB97M-V in C-PCM": -548.1}, {"member": "peracetic acid, as an oxidant", "ωB97M-V": -548.9, "PBE0-D3(BJ)": -522.9, "r²SCAN-D4": -532.9, "LC-ωPBE-D3(BJ)": -539.1, "CCSD(T)": -560.0, "ωB97M-V in C-PCM": -549.5}], "agreement": {"margin": 4.0, "all methods": {"on_each_member's_sign": {"agree": 4, "disagree": 0}, "on_each_pair's_order": {"agree": 5, "disagree": 1}}, "PBE0-D3(BJ) against ωB97M-V": {"on_each_member's_sign": {"agree": 4, "disagree": 0}, "on_each_pair's_order": {"agree": 5, "disagree": 0, "too_close_to_tell": 1}, "mean_difference": 21.3, "mean_absolute_difference_as_percent_of_the_mean_size": 6.3, "mean_absolute_difference_in_changes_between_members_as_percent_of_their_mean_size": 1.9}, "r²SCAN-D4 against ωB97M-V": {"on_each_member's_sign": {"agree": 4, "disagree": 0}, "on_each_pair's_order": {"agree": 5, "disagree": 0, "too_close_to_tell": 1}, "mean_difference": 5.4, "mean_absolute_difference_as_percent_of_the_mean_size": 1.9, "mean_absolute_difference_in_changes_between_members_as_percent_of_their_mean_size": 3.5}, "LC-ωPBE-D3(BJ) against ωB97M-V": {"on_each_member's_sign": {"agree": 4, "disagree": 0}, "on_each_pair's_order": {"agree": 5, "disagree": 0, "too_close_to_tell": 1}, "mean_difference": 12.4, "mean_absolute_difference_as_percent_of_the_mean_size": 3.7, "mean_absolute_difference_in_changes_between_members_as_percent_of_their_mean_size": 1.2}, "CCSD(T) against ωB97M-V": {"on_each_member's_sign": {"agree": 4, "disagree": 0}, "on_each_pair's_order": {"agree": 5, "disagree": 0, "too_close_to_tell": 1}, "mean_difference": -7.1, "mean_absolute_difference_as_percent_of_the_mean_size": 2.1, "mean_absolute_difference_in_changes_between_members_as_percent_of_their_mean_size": 2.8}, "ωB97M-V in C-PCM against ωB97M-V": {"on_each_member's_sign": {"agree": 4, "disagree": 0}, "on_each_pair's_order": {"agree": 5, "disagree": 0, "too_close_to_tell": 1}, "mean_difference": -2.85, "mean_absolute_difference_as_percent_of_the_mean_size": 0.8, "mean_absolute_difference_in_changes_between_members_as_percent_of_their_mean_size": 0.9}}}]}